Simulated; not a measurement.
{"property": "formation energy and charge levels of a defect in a 2D semiconductor or insulator", "host": "monolayer MoS₂ (2H)", "formula": "MoS2", "defect": "Fe on a site of Mo beside a vacancy on a site of S", "symbol": "Fe_Mo–v_S", "series": ["Atoms on a site of Mo, beside a vacancy on a site of S, in monolayer MoS₂, with what is put in changing", "Monolayers with Fe on the site of a cation beside a vacancy on the site of an anion, with the host changing"], "method": "Plane-wave PAW DFT in our DFT code, on a free-standing monolayer that repeats only in its plane, with no symmetry and no vibrations. r²SCAN+rVV10 made 81 rough relaxations in a cell of 48 sites at one k-point, from different sites, remade bonds, random moves and net spins, and from the lowest neutral shapes among 120 relaxations in the learned potential PET-MAD and in another. r²SCAN+rVV10 relaxed the lowest few at each charge in the main cell of 108 sites at Γ, and HSE06, which has no dispersion here, relaxed the lowest few of those, and each charge's shape at the next. r²SCAN+rVV10 also tried HSE06's lowest. rev-vdW-DF2 relaxed only r²SCAN+rVV10's lowest, or failing that HSE06's. Each of these three functionals has its own lattice, which is held. Forces were brought under 0.025 eV/Å. The charges from −2 to +2 were tried. The screened hybrid is a single point on HSE06's structure. It is r²SCAN with a share of exact exchange that follows the sheet's calculated screening, from 6% at short range to 100% at long range. Spin–orbit coupling is only in the values that name it, which are single points with any moment along the normal. Each listed charge's lowest state in the main cell was tested by our DFT code's search for lower electronic states. A charged cell is corrected to a lone defect by our own form of the dielectric-slab correction (after Komsa and others, Phys. Rev. X 4, 031044), with r²SCAN+rVV10's static polarisabilities and the far atoms' potentials.", "lab_check_and_known_error": "This kind missed its lab check for levels, sites and ionisation energies, and passed it for the type of doping. The levels were measured by tunnelling in Mo and W dichalcogenides on substrates, while these sheets are free, and are themselves uncertain by 0.1 to 0.35 eV. With spin–orbit shifts added, HSE06's one-electron levels missed 21 measured depths by 0.30 eV on average (14% of the gap, against a mark of 10%), mostly by being shallower, and ordered 87% of clearly different pairs rightly. Its charge transition levels missed 12 by 0.29 eV (15%), the screened hybrid's by 0.27 (14%), and both ordered only 55% rightly. HSE06 had the measured type of doping in 24 of 26 cases, and the site, shape or spin in 10 of 14, some of them measured on thicker crystals, and two hosts' ionisation energies missed by 3% on average. Before doubtful measurements were set aside those were 25 of 29, 10 of 15 and, for three hosts, 6%. No formation energy was checked against a measurement. In r²SCAN+rVV10, and mostly in Mo and W dichalcogenides, a cell about twice as large moved formation energies and levels by 0.02 eV on average (under 1% of the mean energy or gap), though a shallow carrier's can move by 0.2. In that functional VASP repeated 49 formation energies to 0.02 eV on average (0.7% of their mean size), and 99 levels to under 0.01 eV (0.3% of the gap). In 59 cases from across this kind, a search with three times the starts found an HSE06 state that was over 0.1 eV lower (4% of a typical gap) at 10 of 195 charges, by up to 0.85 eV, though at none in a Mo or W dichalcogenide.", "definitions": "A defect counts as named while its guests stay near their sites and no other atom leaves its own by most of a bond. Other defects of the same atoms, such as swaps, weren't searched in full. Charge transition levels are thermodynamic, between the lowest shapes and spins found at each charge, and include the weakly screened energy of charging a sheet in vacuum. Of the band gaps, only the screened hybrid's and G₀W₀'s have that energy too, so a level just beyond another method's edge (a negative depth) can be inside a free sheet's gap. The screened hybrid's depths can be a few tenths of an eV too large, as its gap is mostly wider than G₀W₀'s and lacks spin–orbit coupling. A substrate or a dielectric would narrow the gap, and make donors and acceptors shallower. A carrier spreads over the cell if its mean weight on the outer half of the atoms is over 60% of that on all. A charge that is only such a carrier isn't counted, and a method that doesn't hold a charge has no value for its levels. A defect that is positive at mid-gap acts as a donor, and one that is negative as an acceptor, while a neutral one may still be a deep trap. There two charges are given where a level lies within 0.1 eV, and a neutral defect's spread carrier counts as given up. The screening length is 2π times the in-plane polarisability. One-electron levels are Kohn–Sham eigenvalues above that method's valence band, aligned by the far atoms with no charge correction. They're among the ten bands on either side of the last filled one, less those that spread over the cell. Without spin or spin–orbit coupling each holds two electrons. HSE06's solid reservoirs have r²SCAN+rVV10's cells, which are scaled to its own minimum unless they hold layers, chains or molecules. In a limit that is rich in one of the host's elements, the monolayer sets the other's, and no further compound is considered. A method in which the monolayer is unstable against its elements has no such limits. Heights count from the bent sheet, and nearest atoms are in Å from the defect's middle, with z along the normal. Moments are Hirshfeld's. A small v is a vacancy.", "notes": ["The functionals differ over magnetic metals, and HSE06 suits them least, so formation energies from metallic Fe are less sure, though the levels don't rest on that. In HSE06, r²SCAN+rVV10 and rev-vdW-DF2 that metal has 2.9, 2.6 and 2.1 μB, and a cohesion of 3.3, 4.9 and 5.0 eV an atom.", "Fe_Mo–v_S(+1) has opposed moments in HSE06, which favours them, so it may be a broken-symmetry stand-in for the true spin state. Its largest moment is 2.3 μB there, and 1.6 in r²SCAN+rVV10.", "Fe_Mo–v_S(+1) ended with other moments in rev-vdW-DF2 than it started with.", "Fe_Mo–v_S(0) is counted, in r²SCAN+rVV10 and the runs that start from it, with a net spin of 0 μB.", "Fe_Mo–v_S(-1) is counted, in r²SCAN+rVV10 and the runs that start from it, with a net spin of 1 μB.", "In r²SCAN+rVV10 the level to the charge +2 lies well inside the valence band, and isn't listed.", "In the screened hybrid the charge -2 is stable over less than 0.15 eV, which is within the method's error."], "host_values": {"lattice_constants_Å": {"HSE06": [3.15], "r²SCAN+rVV10": [3.172], "rev-vdW-DF2": [3.17]}, "bonds_in_HSE06_Å": {"Mo–S": [2.39]}, "band_gap_eV": {"HSE06": 2.22, "r²SCAN+rVV10": 1.77, "rev-vdW-DF2": 1.73, "r²SCAN+rVV10 with spin–orbit coupling": 1.73, "G₀W₀ from r²SCAN, on HSE06's structure": 2.49}, "valence_band_from_the_vacuum_eV": {"HSE06": -6.38, "r²SCAN+rVV10": -6.16, "rev-vdW-DF2": -6.16, "r²SCAN+rVV10 with spin–orbit coupling": -6.12}, "static_screening_length_in_r²SCAN+rVV10_Å": 42.2, "formation_energy_eV_per_formula_unit": {"HSE06": -2.92, "r²SCAN+rVV10": -2.78, "rev-vdW-DF2": -2.68}}, "formation_energy_when_neutral_eV": {"caution": "Some of these results are doubtful; see the notes after them.", "from bcc Fe, bcc Mo and α-S": {"HSE06": 5.42, "r²SCAN+rVV10": 5.11, "rev-vdW-DF2": 4.41}, "on the two limits": "They are lower bounds, since a guest's own compounds with the host's elements may form first, which can raise them by several eV.", "Mo-rich, with Fe from bcc Fe": {"HSE06": 3.96, "r²SCAN+rVV10": 3.72, "rev-vdW-DF2": 3.07}, "S-rich, with Fe from bcc Fe": {"HSE06": 2.5, "r²SCAN+rVV10": 2.33, "rev-vdW-DF2": 1.73}, "notes_on_the_results": {"caution": ["At the charge 0, r²SCAN+rVV10 has another shape or spin than HSE06, and rev-vdW-DF2 starts from that."]}}, "energy_to_part_it_into_its_two_neutral_defects_eV": {"HSE06": 1.23, "r²SCAN+rVV10": 1.39, "rev-vdW-DF2": 1.42}, "agreement_of_the_methods": "HSE06, r²SCAN+rVV10 and rev-vdW-DF2 agree on the sign of the formation energy from the elements, and span 1.01 eV, or 19% of the largest. HSE06, screened hybrid, r²SCAN+rVV10 and rev-vdW-DF2 agree on its charge at mid-gap. From the vacuum, the 4 functionals' (+1/0) levels span 0.08 eV, or 4% of HSE06's gap. From the vacuum, the 4 functionals' (0/-1) levels span 0.26 eV, or 12% of HSE06's gap. From the vacuum, the 4 functionals' (-1/-2) levels span 0.78 eV, or 35% of HSE06's gap.", "states": [{"charge": 1, "method": "HSE06", "net_spin_μB": 1, "structure": "One Fe lies 0.17 Å along the normal and 0.29 Å sideways from a site of Mo, with 5 S at 2.25 (×2), 2.27 (×2) and 2.30 Å and 4 Mo at 2.94 (×2) and 3.17 (×2) Å. A site of S is empty, and around it Mo–Mo is 3.17 Å, against 3.15 Å in the perfect sheet. The two sites are 2.39 Å apart.", "largest_moments_μB": ["Fe 2.27", "Mo -0.24", "Mo -0.24", "Mo -0.23", "Mo -0.23", "S -0.10", "S -0.10"], "Bader_charges_e": ["Fe +0.86"], "charge_correction_eV": 0.76, "nearest_atoms": ["Fe 0.00 -1.05 -0.22", "S 0.00 0.93 -1.39", "S -1.49 -1.60 1.40", "S 1.49 -1.60 1.40", "S 1.61 -1.72 -1.64", "S -1.61 -1.72 -1.64", "Mo -1.58 2.01 -0.08", "Mo 1.58 2.01 -0.08", "Mo 1.60 -3.51 -0.06", "Mo -1.60 -3.51 -0.06", "S 3.09 1.06 1.50", "S -3.09 1.06 1.50", "S -1.55 3.75 1.53", "S 1.55 3.75 1.53", "Mo 3.16 -0.75 -0.07", "Mo -3.16 -0.75 -0.07", "S 0.00 -4.43 -1.59"], "next_states_found": [{"higher_by_eV": {"HSE06": 0.05}, "net_spin_μB": 3, "structure": "One Fe lies 0.12 Å along the normal and 0.31 Å sideways from a site of Mo, with 5 S at 2.26 (×4) and 2.30 Å and 4 Mo at 2.92 (×2) and 3.17 (×2) Å. A site of S is empty, and around it Mo–Mo is 3.24 Å, against 3.15 Å in the perfect sheet. The two sites are 2.39 Å apart."}]}, {"charge": 0, "method": "HSE06", "net_spin_μB": 2, "structure": "One Fe lies 0.15 Å along the normal and 0.31 Å sideways from a site of Mo, with 5 S at 2.25 (×2), 2.26 (×2) and 2.30 Å and 4 Mo at 2.92 (×2) and 3.20 (×2) Å. A site of S is empty, and around it Mo–Mo is 3.21 Å, against 3.15 Å in the perfect sheet. The two sites are 2.38 Å apart.", "largest_moments_μB": ["Fe 2.24", "Mo 0.42", "Mo 0.42", "Mo -0.25", "Mo -0.25", "Mo -0.21", "Mo -0.21"], "Bader_charges_e": ["Fe +0.87"], "nearest_atoms": ["Fe 0.00 -1.06 -0.21", "S 0.00 0.91 -1.39", "S 1.51 -1.58 1.39", "S -1.51 -1.58 1.39", "S 1.61 -1.71 -1.63", "S -1.61 -1.71 -1.63", "Mo 1.61 1.98 -0.09", "Mo -1.60 1.98 -0.09", "Mo 1.62 -3.49 -0.06", "Mo -1.62 -3.49 -0.06", "S -1.55 3.74 1.52", "S 1.55 3.74 1.52", "S 3.11 1.07 1.50", "S -3.11 1.07 1.50", "Mo 3.18 -0.72 -0.08", "Mo -3.18 -0.72 -0.08", "S 0.00 -4.40 -1.58", "S 0.00 -4.35 1.50"], "next_states_found": [{"higher_by_eV": {"HSE06": 0.05}, "net_spin_μB": 0, "structure": "One Fe lies 0.15 Å along the normal and 0.22 Å sideways from a site of Mo, with 5 S at 2.25 (×2), 2.27 (×2) and 2.30 Å and 6 Mo at 2.98 (×2), 3.14, 3.20 and 3.37 (×2) Å. A site of S is empty, and around it Mo–Mo is 3.12 Å, against 3.15 Å in the perfect sheet. The two sites are 2.39 Å apart. Its moments are opposed (a broken-symmetry state), so this isn't a true gap between multiplets."}, {"higher_by_eV": {"HSE06": 0.06}, "net_spin_μB": 2, "structure": "One Fe lies 0.10 Å along the normal and 0.05 Å sideways from a site of Mo, with 5 S at 2.28, 2.37 and 2.39 (×3) Å and 6 Mo at 3.12 (×2), 3.15, 3.19 (×2) and 3.21 Å. A site of S is empty, and around it Mo–Mo is 3.10 Å, against 3.15 Å in the perfect sheet. The two sites are 2.39 Å apart. Its moments are opposed (a broken-symmetry state), so this isn't a true gap between multiplets."}]}, {"charge": -1, "method": "HSE06", "net_spin_μB": 3, "structure": "One Fe lies 0.09 Å along the normal and 0.07 Å sideways from a site of Mo, with 5 S at 2.27 and 2.38 (×4) Å and 6 Mo at 3.10 (×2) and 3.19 (×4) Å. A site of S is empty, and around it Mo–Mo is 3.10 Å, against 3.15 Å in the perfect sheet. The two sites are 2.39 Å apart.", "largest_moments_μB": ["Fe 3.35", "Mo -0.30", "Mo -0.30", "Mo -0.10", "S -0.10", "Mo -0.10", "S 0.09"], "Bader_charges_e": ["Fe +1.03"], "charge_correction_eV": 0.77, "nearest_atoms": ["Fe 0.00 -0.95 -0.15", "S 0.00 0.84 -1.55", "S 1.58 -1.72 1.45", "S -1.58 -1.72 1.45", "S -1.64 -1.83 -1.65", "S 1.65 -1.83 -1.65", "Mo 1.55 1.84 -0.12", "Mo -1.55 1.84 -0.12", "S -1.53 3.59 1.50", "S 1.53 3.59 1.50", "S -3.08 0.95 1.48", "S 3.08 0.95 1.48", "Mo -1.63 -3.58 -0.05", "Mo 1.63 -3.58 -0.05", "Mo -3.18 -0.84 -0.07", "Mo 3.18 -0.84 -0.07"], "next_states_found": [{"higher_by_eV": {"HSE06": 0.13}, "net_spin_μB": 1, "structure": "One Fe lies 0.15 Å along the normal and 0.28 Å sideways from a site of Mo, with 5 S at 2.24 (×2), 2.26 (×2) and 2.30 Å and 6 Mo at 2.94 (×2), 3.19, 3.21 and 3.38 (×2) Å. A site of S is empty, and around it Mo–Mo is 3.10 Å, against 3.15 Å in the perfect sheet. The two sites are 2.39 Å apart. Its moments are opposed (a broken-symmetry state), so this isn't a true gap between multiplets."}, {"higher_by_eV": {"HSE06": 0.17}, "net_spin_μB": 3, "structure": "One Fe lies 0.08 Å along the normal and 0.09 Å sideways from a site of Mo, with 5 S at 2.26 (×2), 2.29 (×2) and 2.33 Å and 6 Mo at 3.10 (×2), 3.15 (×2) and 3.23 (×2) Å. A site of S is empty, and around it Mo–Mo is 3.08 Å, against 3.15 Å in the perfect sheet. The two sites are 2.38 Å apart."}]}, {"charge": -2, "method": "HSE06", "net_spin_μB": 4, "structure": "One Fe lies 0.08 Å along the normal from a site of Mo, with 5 S at 2.30, 2.37 (×2) and 2.41 (×2) Å and 6 Mo at 3.14 (×2), 3.16 (×2) and 3.18 (×2) Å. A site of S is empty, and around it Mo–Mo is 3.07 Å, against 3.15 Å in the perfect sheet. The two sites are 2.39 Å apart.", "largest_moments_μB": ["Fe 3.47", "Mo -0.17", "Mo -0.17", "S 0.14", "S 0.14", "Mo 0.12", "Mo 0.12"], "Bader_charges_e": ["Fe +1.08"], "charge_correction_eV": 3.07, "nearest_atoms": ["Fe 0.00 -0.90 -0.15", "S 1.54 -1.75 1.44", "S -1.54 -1.75 1.44", "S 0.00 0.88 -1.61", "S 1.62 -1.87 -1.65", "S -1.62 -1.87 -1.65", "Mo -1.53 1.84 -0.15", "Mo 1.53 1.84 -0.15", "S 3.05 0.91 1.46", "S -3.05 0.91 1.46", "S -1.52 3.57 1.48", "S 1.52 3.57 1.48", "Mo 3.16 -0.91 -0.08", "Mo -3.16 -0.91 -0.08", "Mo 1.58 -3.66 -0.04", "Mo -1.58 -3.66 -0.04"], "next_states_found": [{"higher_by_eV": {"HSE06": 0.32}, "net_spin_μB": 2, "structure": "One Fe lies 0.14 Å along the normal and 0.21 Å sideways from a site of Mo, with 5 S at 2.26 (×4) and 2.37 Å and 6 Mo at 3.01 (×2), 3.17 (×2) and 3.36 (×2) Å. A site of S is empty, and around it Mo–Mo is 3.06 Å, against 3.15 Å in the perfect sheet. The two sites are 2.39 Å apart."}]}], "run_times": ["r²SCAN+rVV10 single point in our DFT code (48 atoms): 16 s on 4 vCPUs (AMD EPYC).", "r²SCAN+rVV10 rough relaxations of the search, up to eight in turn, in our DFT code, 20 runs (47 atoms): 70 to 1,255 s each on 4 vCPUs (AMD EPYC, Intel Xeon).", "relaxations with a learned potential, and not DFT (47 atoms): 7 s on one shared H100.", "relaxations with the learned potential PET-MAD, and not DFT (47 atoms): 118 s on 16 vCPUs (AMD EPYC).", "r²SCAN+rVV10 single point in our DFT code, 6 runs (107 to 108 atoms): 28 to 289 s each on 16 vCPUs (AMD EPYC, AMD EPYC 9755, Intel Xeon, Intel Xeon 6975P-C).", "r²SCAN+rVV10 relaxation in our DFT code, 16 runs (107 atoms): 80 to 455 s each on 16 vCPUs (AMD EPYC, AMD EPYC 9755, Intel Xeon).", "HSE06 single point in our DFT code (108 atoms): 13 s on one H200.", "HSE06 relaxation in our DFT code, 10 runs (107 atoms): 14 to 21 s each on one H200.", "HSE06 relaxation in our DFT code, 3 runs (107 atoms): 387 to 904 s each on 16 vCPUs (AMD EPYC, Intel Xeon).", "HSE06 relaxation in our DFT code, 4 runs (107 atoms): 19 to 31 s each on one H100.", "HSE06 search for a lower electronic state in our DFT code, 4 runs (107 atoms): 1,769 to 4,662 s each on 16 vCPUs (Intel Xeon).", "r²SCAN+rVV10 search for a lower electronic state in our DFT code, 5 runs (107 atoms): 197 to 997 s each on 16 vCPUs (AMD EPYC, Intel Xeon 6975P-C).", "screened hybrid single point in our DFT code (108 atoms): 24 s on one H200.", "screened hybrid single point with a search for a lower electronic state in our DFT code, in which at least one calculation stopped for want of memory, 3 runs (107 atoms): 1,902 to 10,999 s each on 16 vCPUs (AMD EPYC, Intel Xeon).", "screened hybrid single point with a search for a lower electronic state in our DFT code, 3 runs (107 atoms): 1,224 to 2,434 s each on 60 vCPUs (AMD EPYC, Intel Xeon).", "rev-vdW-DF2 single point in our DFT code (108 atoms): 21 s on 16 vCPUs (AMD EPYC).", "rev-vdW-DF2 relaxation with a search for a lower electronic state in our DFT code, 4 runs (107 atoms): 155 to 286 s each on 16 vCPUs (AMD EPYC, Intel Xeon 6975P-C, Intel Xeon Platinum 8488C).", "r²SCAN+rVV10 spin–orbit single point in our DFT code (108 atoms): 11 s on one H200.", "r²SCAN+rVV10 spin–orbit single point with a search for a lower electronic state in our DFT code, 4 runs (107 atoms): 675 to 2,054 s each on 32 vCPUs (AMD EPYC 9755, Intel Xeon).", "HSE06 search for a lower electronic state in our DFT code, 2 runs (107 atoms): 39 to 52 s each on one H100.", "screened hybrid single point with a search for a lower electronic state in our DFT code (107 atoms): 104 s on one H100."]}